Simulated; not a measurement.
{"formula": "NdMoO4Br", "space_group": "P-1", "property": "band gap", "method": {"name": "HSE06, without phonons or spin–orbit coupling", "program": "our DFT code", "known_error": "In our tests on 25 oxides of early transition metals to which it gave 2 to 4 eV, HSE06 missed the measured gap, mostly an edge of absorption, by 0.4 eV on average, and was usually too wide."}, "notes": ["HSE06's band edges were sought on its k-mesh, at points where the ground state's bands lie at or near their edges, and where its own levels pointed to a narrower gap. So a place that symmetry doesn't fix is usually taken from those bands, and is only rough.", "Real 4f levels can lie within the gap, and absorb light below it.", "Coordinates of k are in the reciprocal axes of the conventional cell.", "The remaining notes are on the crystal's structure and ground state.", "Nd is calculated as trivalent, with its 4f electrons held in the core, so their moment and levels are left out. Its PAW file is pslibrary's, regenerated with an added f projector that was set by agreement with VASP."], "values": {"band_gap_eV": 3.06, "gap_type": "indirect", "valence_top_at": "zone-boundary point k = (0, 0.5, −0.5)", "conduction_bottom_at": "zone-boundary point k = (0.5, 0, −0.5)", "least_direct_gap_eV": 3.41, "least_direct_gap_at": "near k = (0.11, 0.04, −0.3)"}, "structure": {"cell": {"a": 6.975, "b": 7.435, "c": 11.295, "alpha": 106.49, "beta": 106.85, "gamma": 92.25}, "sites": [["Nd", "2i", 0.1032, 0.3577, 0.2319], ["Nd", "2i", 0.1428, 0.1256, 0.731], ["Mo", "2i", 0.2343, 0.8191, 0.1341], ["Mo", "2i", 0.2745, 0.5895, 0.6314], ["O", "2i", 0.109, 0.021, 0.1794], ["O", "2i", 0.1246, 0.6628, 0.1994], ["O", "2i", 0.1635, 0.7932, 0.6972], ["O", "2i", 0.1761, 0.7326, 0.9652], ["O", "2i", 0.1815, 0.509, 0.4612], ["O", "2i", 0.19, 0.4295, 0.7025], ["O", "2i", 0.4629, 0.3683, 0.3218], ["O", "2i", 0.4957, 0.8685, 0.2066], ["Br", "2i", 0.2449, 0.0338, 0.4827], ["Br", "2i", 0.3056, 0.288, 0.0196]], "relaxed_in": "r²SCAN", "starting_structure": "a calculated one from the Materials Project"}, "ground_state": {"method": "r²SCAN", "program": "our DFT code", "energy_above_hull_meV_per_atom": 0, "band_gap_eV": 2.33, "magnetic_order_without_4f_moments": "none"}, "run_times": {"this_property": ["Our DFT code, HSE06 single point with band energies (28 atoms, 24 k-points, bands at 6 k-points): 6.0 min on 32 vCPUs (AMD EPYC)."]}}